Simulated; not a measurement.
{"formula": "Cs2Mo3O10", "space_group": "C2/c", "property": "band gap under pressure", "method": {"name": "r²SCAN, from cells of slightly less and more volume with the shape and atoms relaxed, at 0 K", "program": "dft", "known_error": "In our tests of r²SCAN on nine mostly stiff crystals without moments, the gap's dE/d ln V was on average 1.0 eV from the measured one and its dE/dP 7 meV per GPa, though a soft crystal's error per GPa can be many times that."}, "notes": ["The remaining notes are on the crystal's structure and ground state.", "In a wide-gap oxide of Ti, V, Nb, Ta, Mo or W, the gap in r²SCAN is typically 0 to 15% below the measured edge of absorption, by our tests."], "caution": "Some of these results are doubtful; see the notes after them.", "values": {"gap_slope_with_pressure_meV_per_GPa": -17.0, "gap_slope_with_log_volume_eV": 0.35, "least_direct_gap_slope_with_log_volume_eV": 0.3, "hydrostatic_bulk_modulus_GPa": 20.6}, "structure": {"cell": {"a": 14.548, "b": 8.536, "c": 9.506, "beta": 97.03}, "sites": [["Cs", "8f", 0.178, 0.0775, 0.1616], ["Mo", "4e", 0, 0.7684, 0.25], ["Mo", "8f", 0.1051, 0.4339, 0.5249], ["O", "8f", 0.0238, 0.4312, 0.904], ["O", "8f", 0.0473, 0.1062, 0.88], ["O", "8f", 0.1159, 0.2934, 0.684], ["O", "8f", 0.1419, 0.3137, 0.3987], ["O", "8f", 0.1927, 0.4355, 0.0789]], "relaxed_in": "r²SCAN", "starting_structure": "a measured one from the Crystallography Open Database"}, "ground_state": {"method": "r²SCAN", "program": "dft", "energy_above_hull_meV_per_atom": 0, "band_gap_eV": 3.83, "magnetic_order": "none"}, "notes_on_the_results": {"notes": ["With 2% less and more volume (steps of 0.02 in ln V), and the shape and atoms relaxed, the pressure changes by +0.44 and −0.38 GPa, which is a bulk modulus of 20.6 GPa. Each 1% of volume changes a by 0.38%, b by 0.48% and c by 0.12%, and the angles too.", "The r²SCAN gap changes by −7 meV when squeezed and by +7 meV when stretched, so dE/d ln V is 0.35 eV and dE/dP is −17.0 meV per GPa.", "The least direct gap changes by −6 meV when squeezed and by +6 meV when stretched, so its dE/d ln V is 0.30 eV and its dE/dP is −14.4 meV per GPa.", "A slope of under 1 eV in the volume is within the method's error, so even its sign is unsure."]}, "run_times": {"this_property": ["r²SCAN relaxation in a fixed cell, 9 runs (30 atoms, 72 k-points): from 25 s (3 steps) to 92 s (8 steps) on 16 vCPUs, summing to 6.0 min.", "r²SCAN single point with band energies, 3 runs (30 atoms, 18 k-points, bands at 29 k-points): 12 to 14 s each on 16 vCPUs (AMD EPYC), summing to 40 s.", "Together these used 1.8 vCPU-hours."]}}